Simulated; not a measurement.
{"formula": "Nd2(CN2)3", "space_group": "C2/m", "property": "relaxed structure and formation energy", "method": {"name": "r²SCAN", "program": "our DFT code", "known_error": "On compounds of trivalent lanthanides with 4f in the core in our tests, it missed measured volumes by 1.5% and five formation enthalpies by 0.1 eV per atom on average. Its competing phases and elements may have used any of our builds. Put on one zero, their energies agreed within 0.13 meV per atom in nine of ten, but about one magnetic run in fifty ended in another state."}, "notes": ["A learned potential took the relaxation's first steps, and DFT finished it. No distortion of lower symmetry was looked for, except any that an order of spins or orbitals brings, so the crystal may be unstable against one.", "The hull is built from a list of measured and predicted phases of these elements, in the same method. Most of those were relaxed by a learned potential and then loosely by DFT, which in a few left the potential's cell as it was.", "A label such as C1 counts that element's sites, in the structure's order.", "The formation energy is relative to double hcp Nd, graphite and N₂ molecules.", "Nd is calculated as trivalent, with its 4f electrons held in the core, so their moment and levels are left out. Its PAW file is pslibrary's, regenerated with an added f projector that was set by agreement with VASP.", "Holding 4f in the core leaves false steps in formation energy from one lanthanide to the next. The energy above the hull mostly cancels these steps. A frozen 4f shell overstates the lanthanides' contraction. In our r²SCAN tests against measured cells, insulators' volumes were typically 2% too large with Pr or Nd and 1 to 2% too small with Dy to Tm, against 0.5% too large with Y, La or Lu.", "The gap in r²SCAN is usually too narrow, but the 4f levels that are left out, above all Pr's and Tb's, can really lie inside a wide gap, and make the real one narrower still."], "caution": "Some of these results are doubtful; see the notes after them.", "values": {"formation_energy_eV_per_atom": -0.886, "energy_above_hull_meV_per_atom": 0, "band_gap_eV": 2.8, "gap_is_direct": false, "least_direct_gap_eV": 2.9, "density_g_per_cm3": 4.35, "volume_Å3_per_atom": 14.17, "magnetic_order_without_4f_moments": "none", "dimensions_of_bonding": 3, "is_polar": false, "nearest_neighbours_Å": {"C–N": 1.21, "Nd–N": 2.44}, "neighbours": {"Nd": "7 N at 2.44 to 2.61 Å", "C1": "2 N at 1.22 Å (180° apart)", "C2": "2 N at 1.21 and 1.24 Å (178° apart)", "N1": "1 C at 1.22 Å and 2 Nd at 2.44 and 2.50 Å", "N2": "1 C at 1.24 Å and 3 Nd (2 at 2.55 and 1 at 2.61 Å)", "N3": "1 C at 1.21 Å and 2 Nd at 2.53 Å"}, "shortest_distances_of_other_pairs_Å": {"Nd–Nd": 3.97}, "lowest_mixture_of_other_formulas": [{"formula": "N2", "space_group": "Pa-3", "share_of_atoms": 0.364, "formation_energy_eV_per_atom": -0.016, "structure_is_from": "the Materials Project"}, {"formula": "NdN", "space_group": "Fm-3m", "share_of_atoms": 0.364, "formation_energy_eV_per_atom": -1.59, "structure_is_from": "the Materials Project"}, {"formula": "C", "share_of_atoms": 0.273}], "energy_above_that_mixture_meV_per_atom": -302}, "structure": {"cell": {"a": 14.833, "b": 3.969, "c": 5.326, "beta": 96.22}, "sites": [["Nd", "4i", 0.1348, 0, 0.5731], ["C", "2a", 0, 0, 0], ["C", "4i", 0.3278, 0, 0.9046], ["N", "4i", 0.011, 0, 0.231], ["N", "4i", 0.3107, 0, 0.6714], ["N", "4i", 0.3418, 0, 0.1328]], "relaxed_in": "r²SCAN", "before_relaxation": {"source": "a calculated one, made by putting other elements into a structure from the Materials Project or the Crystallography Open Database and relaxing it with the learned potential PET-OMat", "space_group": "C2/m", "cell": {"a": 14.949, "b": 3.972, "c": 5.35, "beta": 96.2}, "sites": [["Nd", "4i", 0.1341, 0, 0.5719], ["C", "2a", 0, 0, 0], ["C", "4i", 0.3273, 0, 0.906], ["N", "4i", 0.0102, 0, 0.232], ["N", "4i", 0.3109, 0, 0.672], ["N", "4i", 0.3413, 0, 0.1351]]}}, "notes_on_the_results": {"notes": ["Through its 7 N, Nd shares edges with 5 Nd. That count leaves out C.", "Learned potentials relaxed some other structures of this formula and put them higher, and DFT didn't calculate them, so one may still be lower. The nearest is in space group R-3c, and is estimated to lie about 40 meV per atom higher.", "The relaxed crystal is itself among the listed phases, one built by analogy with a form of Ce₂C₃N₆.", "No moments survive from a start with parallel spins.", "The band gap is indirect, from the zone-boundary point k = (1, 0, 0) to a point near k = (1, 0.36, 0). The least direct gap lies at a point near k = (1, 0.36, 0). Here k is in the reciprocal axes of the conventional cell."]}, "run_times": {"relaxation_and_ground_state": ["The learned potential PET-OMat, first guess at the structure, which DFT may not use (11 atoms): 11 s on 4 vCPUs (AMD EPYC).", "Our DFT code, r²SCAN single point, 2 runs (11 atoms): 11 s (72 k-points, spin-polarised) and 13 s (240 k-points) on 4 vCPUs (AMD EPYC).", "Our DFT code, r²SCAN relaxation (11 atoms, 72 k-points, 5 steps): 15 s on 4 vCPUs (Intel Xeon Platinum 8488C).", "Our DFT code, r²SCAN single point with band energies, 3 runs (11 atoms, 72 k-points): from 9 s (bands at 31 k-points) to 17 s (bands at 133 k-points) on 4 vCPUs, summing to 38 s.", "Together these used 5.9 vCPU-minutes."]}}